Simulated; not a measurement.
{"formula": "Th6Si2PTe3", "space_group": "C2/m", "property": "orbital make-up of the electronic states", "method": {"name": "r²SCAN+rVV10, with Löwdin's projections of the states", "program": "our DFT code", "known_error": "In our tests on 61 crystals, our DFT code and VASP agreed within 0.05 eV on a centre and 1 point on a share nine times in ten, but another choice of orbitals often changes a share by 10 to 60% of itself, and typically moves a centre by 0.1 eV, or by 0.3 for an early metal's d and 0.7 for a metal's p."}, "notes": ["Our DFT code projects the states on free atoms' orbitals, made orthogonal by Löwdin's method, and our own script averages over energy, so counts and shares are approximate.", "A shell's centre is the mean energy of the middle 80% of its filled states, over all its element's atoms, and its marks are the means around their 10% and 90% points. Its count includes its share of the bonds, so a formally empty shell has one too.", "Densities of states are of both spins, and are converged to about 5%, except beside narrow peaks and in dips. Those at the Fermi level are averaged over about 0.1 eV, so beside a steep edge they take in its tail.", "The rest of the states lies in shells that aren't named, such as most elements' outer s, or in no orbital, as between the atoms. Most metals' empty p shells aren't projected on, so their neighbours' counts and shares take in part of that weight.", "The d shell of Th is wide enough to take in part of the neighbours' states, so its weight in the filled states and at the Fermi level can be too high.", "The f shell of Th is empty in the free atom, so its count is mixed in from other states, and its weight in the filled states and at the Fermi level depends much on the projection.", "These states are calculated without spin–orbit coupling, which would split Te 5p, Th 5f and Th 6d."], "structure": {"cell": {"a": 19.228, "b": 4.281, "c": 8.851, "beta": 106.42}, "sites": [["Th", "4i", 0.1559, 0, 0.1025], ["Th", "4i", 0.1761, 0, 0.5612], ["Th", "4i", 0.4924, 0, 0.7772], ["Si", "4i", 0.3347, 0, 0.6689], ["P", "2a", 0, 0, 0], ["Te", "2c", 0, 0, 0.5], ["Te", "4i", 0.3322, 0, 0.1672]], "relaxed_in": "r²SCAN+rVV10", "starting_structure": "a calculated one from the Alexandria database"}, "values": {"filled_shells": {"Th 6d": {"electrons_per_atom": 2.8, "centre_eV": -2.84, "lower_mark_eV": null, "upper_mark_eV": -0.5}, "Th 5f": {"electrons_per_atom": 0.5, "centre_eV": -1.9, "lower_mark_eV": -4.6, "upper_mark_eV": -0.2}, "Si 3p": {"electrons_per_atom": 2.8, "centre_eV": -2.15, "lower_mark_eV": -3.4, "upper_mark_eV": -1.6}, "P 3p": {"electrons_per_atom": 3.5, "centre_eV": -3.55, "lower_mark_eV": -4.8, "upper_mark_eV": -2.8}, "Te 5s": {"electrons_per_atom": 1.6, "centre_eV": -12.31, "lower_mark_eV": -12.5, "upper_mark_eV": -11.6}, "Te 5p": {"electrons_per_atom": 4.3, "centre_eV": -4.07, "lower_mark_eV": -5.1, "upper_mark_eV": -2.7}}, "states_at_the_fermi_level_per_eV_per_atom": 0.56, "mean_states_per_eV_per_atom_in_ranges_from_the_fermi_level": {"−1.5 to 0 eV": 0.38, "−0.3 to 0 eV": 0.42, "0 to 0.3 eV": 0.76, "0 to 1.5 eV": 1.27}, "shares_at_the_fermi_level_percent": {"Th 6d": 63, "Th 5f": 27, "Te 5p": 3, "Si 3p": 2, "the rest": 6}, "states_at_the_fermi_level_per_eV_per_atom_of_its_element": {"Th 6d": 0.7, "Th 5f": 0.3, "Si 3p": 0.051, "P 3p": 0.029, "Te 5s": 0.004, "Te 5p": 0.06}}, "ground_state": {"method": "r²SCAN+rVV10", "program": "our DFT code", "energy_above_hull_meV_per_atom": 1, "magnetic_order": "none"}, "notes_on_the_results": {"notes": ["Part of Th 6d lies far down, among the s bands, which pull its lower mark down to −7.6 eV, so that isn't given as a value.", "Energies are from the Fermi level, and states are counted down to −12 eV, or −17 for Th 6d, Si 3p, P 3p, Te 5s and Te 5p. A shell may have gaps between its marks, so its centre is a mean and needn't be a level. Weight in a distant band can pull a mark far out, and the centre too.", "Within 1.5 eV of the Fermi level the density of states, per eV and atom and averaged over about 0.1 eV, is highest (2.85) at the upper end of that range. Within 1.5 eV of the Fermi level it is lowest (0.18) at the lower end of that range."]}, "run_times": {"this_property": ["Our DFT code, r²SCAN+rVV10 single point with density of states (12 atoms, 405 k-points, 2,048-point k-mesh for the density of states): 7.4 min on 16 vCPUs (Intel Xeon)."]}}